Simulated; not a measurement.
{"formula": "PbNp(PO4)2", "space_group": "R-3", "property": "orbital make-up of the electronic states", "method": {"name": "r²SCAN+U (U = 1 eV on Np), with Löwdin's projections of the states", "program": "dft", "known_error": "We haven't tested it with a U on an f shell, and without a U another choice of orbitals often changes a share by 10 to 60% of itself, and typically moves a centre by 0.1 eV, or by 0.3 for an early metal's d and 0.7 for a metal's p."}, "notes": ["The DFT code projects the states on free atoms' orbitals, made orthogonal by Löwdin's method, and our own script averages over energy, so counts and shares are approximate.", "A shell's centre is the mean energy of the middle 80% of its filled states, over all its element's atoms, and its marks are the means around their 10% and 90% points. Its count includes its share of the bonds, so a formally empty shell has one too.", "What a shell has below the lowest energy that is counted, as in the 2s bands of N, O and F, is left out, so its count can be short.", "Energies are from the valence-band top, and states are counted down to −12 eV, or −17 for Pb 6s. A shell may have gaps between its marks, so its centre is a mean and needn't be a level. Weight in a distant band can pull a mark far out, and the centre too.", "The U lowers the filled states of the shell that it acts on and raises the empty ones, so these figures depend on its size.", "In reality the 5f states of Np are much changed by spin–orbit coupling and by correlation, which are left out, so their figures are only a rough guide.", "The shares of the highest filled and the lowest empty state are means over any states that are degenerate with them. Those within 0.3 eV can differ, since a flatter band nearby can outweigh that state.", "The rest of the states lies in shells that aren't named, such as most elements' outer s, or in no orbital, as between the atoms. Most metals' empty p shells aren't projected on, so their neighbours' counts and shares take in part of that weight.", "The d shell of Np is wide enough to take in part of the neighbours' states, so its weight in the filled states can be too high.", "These states are calculated without spin–orbit coupling, which would split Pb 6p.", "The remaining notes are on the crystal's structure and ground state.", "The ground state's moments on neptunium are the spins alone, without the orbital moments that spin–orbit coupling brings. The real moments on neptunium, and their order, may be quite different, or they may vanish.", "r²SCAN+U can choose the wrong magnetic order, or give one to a crystal that really has none."], "caution": "The crystal's structure or ground state is in some doubt; see the notes after the results.", "structure": {"cell": {"a": 4.968, "c": 22.278}, "sites": [["Pb", "3a", 0, 0, 0], ["Np", "3b", 0, 0, 0.5], ["P", "6c", 0, 0, 0.2528], ["O", "6c", 0, 0, 0.3206], ["O", "18f", -0.0082, 0.2879, 0.2282]], "relaxed_in": "r²SCAN+U (U = 1 eV on Np)", "starting_structure": "a calculated one from the Alexandria database"}, "values": {"filled_shells": {"Pb 6s": {"electrons_per_atom": 2.0, "centre_eV": -5.8, "lower_mark_eV": -7.4, "upper_mark_eV": -1.7}, "Pb 6p": {"electrons_per_atom": 0.7, "centre_eV": -3.37, "lower_mark_eV": -5.6, "upper_mark_eV": -1.4}, "Np 6d": {"electrons_per_atom": 1.3, "centre_eV": -4.53, "lower_mark_eV": -7.5, "upper_mark_eV": -1.8}, "Np 5f": {"electrons_per_atom": 3.7, "centre_eV": -0.73, "lower_mark_eV": -3.3, "upper_mark_eV": -0.1}, "P 3p": {"electrons_per_atom": 1.0, "centre_eV": -5.44, "lower_mark_eV": -6.6, "upper_mark_eV": -3.5}, "O 2p": {"electrons_per_atom": 4.9, "centre_eV": -3.12, "lower_mark_eV": -6.4, "upper_mark_eV": -1.0}}, "shares_within_0.3_eV_of_the_valence_band_top_percent": {"Np 5f": 72, "O 2p": 26, "the rest": 1}, "shares_within_0.3_eV_of_the_conduction_band_bottom_percent": {"Np 5f": 89, "O 2p": 7, "P 3p": 1, "the rest": 3}, "shares_of_the_highest_filled_state_percent": {"Np 5f": 67, "O 2p": 32, "the rest": 1}, "shares_of_the_lowest_empty_state_percent": {"Np 5f": 88, "O 2p": 6, "Pb 6p": 1, "P 3p": 1, "the rest": 3}, "other_spins_edge_below_the_valence_band_top_eV": 0.64, "other_spins_edge_above_the_conduction_band_bottom_eV": 0.53, "top_and_bottom_have_opposite_spins": false}, "ground_state": {"method": "r²SCAN+U", "program": "dft", "energy_above_hull_meV_per_atom": 18, "magnetic_order": "ferromagnetic", "kind_of_order_is_decided_in_this_method": false}, "notes_on_the_results": {"notes": ["The remaining notes are on the crystal's structure and ground state.", "The magnetic order is undecided, since the lowest states are too close to rank with confidence.", "The gap depends on the order: in r²SCAN+U and on the same k-points, another state, with opposed spins and no net moment, has a gap that is 0.07 eV wider.", "The electrons with a U may settle in several states, and this is the lowest that a search found in this cell."]}, "run_times": {"this_property": ["r²SCAN+U single point with density of states (12 atoms, 6×6×6 k-mesh, 13×13×13 k-mesh for the density of states, spin-polarised): 43 s on 16 vCPUs (Intel Xeon)."]}}